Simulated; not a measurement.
{"material": "YPb₂ on SiGe(110)", "family": "metallic compounds on silicon and germanium", "design": {"semiconductor": "SiGe", "face": "(110)", "contact": "YPb2"}, "name": "YPb₂ on SiGe(110)", "semiconductor": "SiGe", "semiconductor_face": "(110)", "contact": "YPb2", "contact_structure": "relaxed from COD 1523371", "contact_space_group": "Cmcm", "spin": "none, so any magnetic order is left out", "terminating_element": null, "segregated_element": null, "method": "Periodic cells of alternating semiconductor and contact, each with two interfaces and its own orientation of the contact, which takes the strain. The learned potential PET-MAD chose each cell's endings and arrangement. Our DFT code then relaxed all but the semiconductor's middle in r²SCAN (PAW, 480 eV). A barrier joins r²SCAN's Fermi level to the bulk's HSE06 band edges through the electrostatic potential in that middle, with spin–orbit coupling in the valence edge. It and the interface energy are means of the cell's two interfaces. The interface energy is against the bulk semiconductor and the strained contact, whose strain energy is the learned potential's, at the chemical potentials given, and against the pure element for any added atoms. A relaxation has settled once its forces are under 0.12 eV/Å and the next step promises under 0.03 eV, or once they are under 0.35 eV/Å and two steps have gained under 0.03 eV.", "check_against_measurements": {"summary": "This method failed its comparison with measurements on such contacts. Against published barriers of 12 compound contacts on Si and Ge, half of them sputtered nitrides and most with one reading, it was 0.30 eV off (root mean square). The difference between two contacts was 0.36 eV off, which is worse than the 0.26 eV of predicting none, and had the right sign in only 7 of 18 pairs that differ by 0.2 eV or more. Three of the nitrides, including the worst miss, had an amorphous layer at the interface, which the calculation lacks, but it fails without them too. SiGe and interface energies are unchecked. So these values are this method's, and aren't known to be a real contact's.", "properties": {}}, "notes": ["every interface is clean and at 0 K; the search lets the outer 3 to 4 Å of each crystal mix, which for a reactive metal can take up most or all of the contact, as that may be only 11 Å thick", "the search is short and can miss the lowest arrangement, and the barriers have no image lowering or band bending", "the k-mesh is shifted to leave out the zone's centre, so states at a band's very edge aren't sampled; a negative barrier means that the Fermi level lies in the band, and its size is rough", "VASP supplied the band edges' small steps from the k-mesh to the true extrema, and the spin–orbit shift", "SiGe is an ordered crystal, which stands for the alloy with equal parts"], "caution": "Some of these results are doubtful; see the notes after them.", "electron_barrier_eV": 0.68, "hole_barrier_eV": 0.35, "hse06_band_gap_eV": 1.03, "interface_energy_J_per_m2": 0.25, "values_are": "means over the cells", "cells_without_a_result": 0, "barrier_standard_error_eV": 0.14, "barrier_standard_error_is": "from the 0.14 eV by which such a contact's cells usually scatter", "chemical_potentials_against_the_elements_eV": {"Si": 0.01, "Ge": 0.01, "Y": -0.79, "Pb": -0.39}, "cells": [{"contact_face": "(110)", "contact_strains_percent": [-1.5, -6.0], "area_angstrom2": 108.7, "formula": "Ge70Pb36Si66Y26", "electron_barrier_eV": 0.68, "hole_barrier_eV": 0.35, "interface_energy_J_per_m2": 0.25, "k_mesh": [4, 2, 1], "largest_force_eV_per_angstrom": 0.094, "relaxation_settled": true, "thickest_mixed_layer_angstrom": 1.6, "contact_atoms": 62, "contact_atoms_over_3.6_angstrom_from_the_semiconductors": 41, "structure_from_the_learned_potential": {"lattice_angstrom": [[-7.841, 5.545, 0.0], [-3.921, -11.089, 0.0], [0.639, 5.898, 42.81]], "species": ["Pb", "Pb", "Pb", "Pb", "Pb", "Pb", "Pb", "Pb", "Y", "Pb", "Y", "Y", "Y", "Y", "Ge", "Ge", "Ge", "Y", "Ge", "Si", "Ge", "Si", "Y", "Ge", "Si", "Si", "Si", "Ge", "Ge", "Ge", "Ge", "Si", "Si", "Si", "Ge", "Ge", "Si", "Si", "Ge", "Si", "Si", "Ge", "Ge", "Si", "Si", "Si", "Si", "Si", "Ge", "Ge", "Ge", "Ge", "Ge", "Si", "Si", "Si", "Si", "Si", "Ge", "Ge", "Ge", "Ge", "Ge", "Si", "Si", "Si", "Si", "Si", "Ge", "Ge", "Ge", "Ge", "Ge", "Si", "Si", "Si", "Si", "Si", "Ge", "Ge", "Ge", "Ge", "Ge", "Si", "Si", "Si", "Si", "Si", "Ge", "Ge", "Ge", "Ge", "Ge", "Si", "Si", "Si", "Si", "Si", "Ge", "Ge", "Ge", "Ge", "Ge", "Si", "Si", "Si", "Si", "Si", "Ge", "Ge", "Ge", "Ge", "Ge", "Ge", "Ge", "Si", "Si", "Ge", "Ge", "Ge", "Si", "Si", "Si", "Si", "Si", "Ge", "Ge", "Ge", "Si", "Ge", "Si", "Si", "Ge", "Ge", "Si", "Ge", "Si", "Si", "Ge", "Ge", "Si", "Si", "Ge", "Ge", "Ge", "Si", "Si", "Ge", "Ge", "Si", "Si", "Y", "Y", "Ge", "Y", "Y", "Y", "Y", "Y", "Pb", "Pb", "Pb", "Pb", "Pb", "Pb", "Pb", "Pb", "Pb", "Pb", "Pb", "Pb", "Y", "Y", "Y", "Y", "Y", "Y", "Pb", "Pb", "Pb", "Pb", "Pb", "Pb", "Pb", "Pb", "Pb", "Pb", "Pb", "Pb", "Y", "Y", "Y", "Y", "Y", "Y", "Pb", "Pb", "Pb"], "cartesian_positions_angstrom": [[-0.321, 0.012, -16.268], [-3.995, -1.875, -16.135], [-8.149, -3.501, -15.963], [-9.124, -6.444, -15.549], [-5.22, -4.65, -15.4], [-1.142, -2.911, -15.261], [-5.557, 1.653, -14.368], [-9.489, -0.448, -14.158], [-6.348, -1.458, -14.138], [-5.945, -7.758, -13.994], [-2.556, -0.038, -14.013], [-10.872, -3.894, -13.922], [-7.414, -4.91, -12.868], [-3.494, -3.766, -12.855], [-9.78, -6.648, -12.778], [-0.344, -0.597, -12.243], [-3.747, -6.87, -12.136], [-7.738, 2.035, -12.101], [-3.976, -1.134, -11.804], [-9.562, -2.805, -11.691], [-7.808, -1.186, -11.607], [-5.872, -2.641, -11.585], [-3.94, 2.718, -11.51], [-1.999, -4.056, -10.032], [-3.838, -5.648, -9.964], [-7.816, -5.705, -9.946], [-0.021, 0.071, -9.945], [-5.852, -9.587, -9.896], [-5.844, -4.264, -9.78], [-9.737, -4.197, -9.748], [-5.916, 1.465, -9.794], [-3.915, 0.056, -9.744], [-7.876, 0.086, -9.624], [-1.976, -2.779, -7.959], [-7.867, 4.186, -7.956], [-3.903, -6.955, -7.898], [-5.869, -2.796, -7.844], [-5.866, -8.349, -7.857], [-7.807, -6.938, -7.85], [-9.79, -2.8, -7.81], [-5.894, 2.818, -7.837], [-3.925, -1.387, -7.83], [-7.838, -1.414, -7.765], [-3.922, 0.011, -5.879], [-7.838, -5.544, -5.89], [-0.014, -0.029, -5.924], [-3.901, -5.553, -5.921], [-7.84, 0.026, -5.856], [-5.869, -4.17, -5.874], [-5.878, 1.409, -5.884], [-1.96, -4.129, -5.931], [-1.948, 1.388, -5.876], [-9.812, -4.181, -5.859], [-5.881, -8.317, -3.921], [-5.881, -2.772, -3.921], [-9.802, -2.772, -3.921], [-1.96, -2.772, -3.921], [-5.881, 2.772, -3.921], [-3.921, -1.386, -3.921], [-7.841, -6.931, -3.921], [-7.841, 4.158, -3.921], [-3.921, -6.931, -3.921], [-7.841, -1.386, -3.921], [-3.921, -5.545, -1.96], [-3.921, 0.0, -1.96], [-7.841, 0.0, -1.96], [-11.762, -5.545, -1.96], [-7.841, -5.545, -1.96], [-1.96, 1.386, -1.96], [-5.881, -4.158, -1.96], [-9.802, -4.158, -1.96], [-1.96, -4.158, -1.96], [-5.881, 1.386, -1.96], [-1.96, -2.772, 0.0], [-5.881, -8.317, 0.0], [-5.881, 2.772, 0.0], [-9.802, -2.772, 0.0], [-5.881, -2.772, 0.0], [-3.921, -6.931, 0.0], [-3.921, -1.386, 0.0], [-7.841, -1.386, 0.0], [-7.841, 4.158, 0.0], [-7.841, -6.931, 0.0], [-11.762, -5.545, 1.96], [-3.921, -5.545, 1.96], [-7.841, -5.545, 1.96], [-7.841, 0.0, 1.96], [-3.921, 0.0, 1.96], [-1.96, -4.158, 1.96], [-1.96, 1.386, 1.96], [-5.881, 1.386, 1.96], [-9.802, -4.158, 1.96], [-5.881, -4.158, 1.96], [-9.802, -2.772, 3.921], [-1.96, -2.772, 3.921], [-5.881, -2.772, 3.921], [-5.881, 2.772, 3.921], [-5.881, -8.317, 3.921], [-7.841, 4.158, 3.921], [-3.921, -6.931, 3.921], [-7.841, -6.931, 3.921], [-7.841, -1.386, 3.921], [-3.921, -1.386, 3.921], [-7.846, 0.001, 5.896], [0.0, -0.008, 5.885], [-3.922, -0.008, 5.898], [-7.847, -5.54, 5.873], [-3.927, -5.544, 5.888], [-9.806, -4.156, 5.877], [-1.964, -4.156, 5.895], [-5.885, -4.156, 5.881], [-5.879, 1.383, 5.894], [-1.96, 1.378, 5.877], [-7.849, -6.935, 7.824], [-7.837, 4.125, 7.836], [-9.809, -2.756, 7.827], [-5.894, -2.76, 7.834], [-3.924, -1.391, 7.875], [-3.932, -6.92, 7.863], [-7.844, -1.366, 7.879], [-5.888, -8.32, 7.833], [-1.973, -2.789, 7.88], [-5.87, 2.741, 7.884], [-7.841, -5.499, 9.743], [-7.853, 5.548, 9.764], [-9.82, -4.136, 9.784], [-1.992, 1.352, 9.774], [-5.891, -4.115, 9.805], [-3.958, -5.528, 9.835], [-1.954, -4.183, 9.853], [-7.832, -0.004, 9.88], [-3.92, -0.059, 9.887], [-5.859, 1.367, 9.878], [-7.856, -6.91, 11.666], [-9.8, -2.646, 11.673], [-7.8, 4.158, 11.698], [-5.919, -8.378, 11.747], [-5.964, -2.74, 11.77], [-4.004, -6.907, 11.813], [-3.925, -1.466, 11.866], [-5.816, 2.716, 11.895], [-1.962, -2.869, 11.883], [-7.853, -1.233, 11.934], [-9.76, -3.994, 13.604], [-1.89, 1.179, 13.629], [-7.876, -5.543, 13.651], [-7.676, 5.463, 13.772], [-2.139, -4.473, 13.823], [-6.082, -3.969, 13.809], [-4.199, -5.627, 13.916], [-3.613, -0.493, 14.062], [-7.576, 2.468, 14.161], [-4.053, 2.703, 14.528], [-5.825, 0.241, 14.708], [-8.315, -1.179, 14.887], [-4.108, -8.286, 15.31], [-4.802, -2.456, 15.981], [-1.367, -0.587, 16.176], [-8.781, -4.649, 16.242], [-5.886, -5.96, 16.514], [-1.636, -3.762, 16.734], [-5.978, 3.5, 16.955], [-6.328, 0.296, 17.525], [-6.507, -8.987, 17.605], [-10.212, -1.55, 17.578], [-7.316, -2.623, 18.177], [-11.346, -4.438, 18.223], [-3.519, -0.831, 18.417], [-7.916, -5.978, 19.126], [-8.039, 3.327, 19.237], [-4.153, -4.26, 18.718], [-4.845, -7.226, 19.802], [-4.931, 2.032, 19.856], [-8.785, 0.19, 19.779], [-5.563, -1.538, 20.665], [-9.389, -3.364, 20.595], [-1.605, 0.334, 20.649], [-2.586, -2.866, 21.299], [-6.195, -4.567, 21.439], [-10.182, -6.404, 21.513], [-2.952, -6.152, 22.146], [-6.93, -7.985, 22.151], [-6.956, 1.28, 22.193], [-7.906, -1.624, 22.838], [-4.002, -9.014, 22.784], [-4.034, 0.255, 22.811], [-8.453, -4.905, 23.775], [-0.835, -1.29, 23.652], [-4.494, -3.032, 23.799], [-5.425, -6.208, 24.246], [-5.429, 3.041, 24.389], [-1.475, -4.347, 24.359], [-6.019, -0.481, 25.194], [-10.002, -2.379, 25.141], [-2.139, 1.328, 25.17], [-2.956, -1.608, 26.329], [-6.725, -3.493, 26.089], [-10.852, -5.416, 25.911]]}, "structure_relaxed_in_r2scan": {"lattice_angstrom": [[-7.841, 5.545, 0.0], [-3.921, -11.089, 0.0], [0.75, 5.909, 42.762]], "species": ["Pb", "Pb", "Pb", "Pb", "Pb", "Pb", "Pb", "Pb", "Y", "Pb", "Y", "Y", "Y", "Y", "Ge", "Ge", "Ge", "Y", "Ge", "Si", "Ge", "Si", "Y", "Ge", "Si", "Si", "Si", "Ge", "Ge", "Ge", "Ge", "Si", "Si", "Si", "Ge", "Ge", "Si", "Si", "Ge", "Si", "Si", "Ge", "Ge", "Si", "Si", "Si", "Si", "Si", "Ge", "Ge", "Ge", "Ge", "Ge", "Si", "Si", "Si", "Si", "Si", "Ge", "Ge", "Ge", "Ge", "Ge", "Si", "Si", "Si", "Si", "Si", "Ge", "Ge", "Ge", "Ge", "Ge", "Si", "Si", "Si", "Si", "Si", "Ge", "Ge", "Ge", "Ge", "Ge", "Si", "Si", "Si", "Si", "Si", "Ge", "Ge", "Ge", "Ge", "Ge", "Si", "Si", "Si", "Si", "Si", "Ge", "Ge", "Ge", "Ge", "Ge", "Si", "Si", "Si", "Si", "Si", "Ge", "Ge", "Ge", "Ge", "Ge", "Ge", "Ge", "Si", "Si", "Ge", "Ge", "Ge", "Si", "Si", "Si", "Si", "Si", "Ge", "Ge", "Ge", "Si", "Ge", "Si", "Si", "Ge", "Ge", "Si", "Ge", "Si", "Si", "Ge", "Ge", "Si", "Si", "Ge", "Ge", "Ge", "Si", "Si", "Ge", "Ge", "Si", "Si", "Y", "Y", "Ge", "Y", "Y", "Y", "Y", "Y", "Pb", "Pb", "Pb", "Pb", "Pb", "Pb", "Pb", "Pb", "Pb", "Pb", "Pb", "Pb", "Y", "Y", "Y", "Y", "Y", "Y", "Pb", "Pb", "Pb", "Pb", "Pb", "Pb", "Pb", "Pb", "Pb", "Pb", "Pb", "Pb", "Y", "Y", "Y", "Y", "Y", "Y", "Pb", "Pb", "Pb"], "cartesian_positions_angstrom": [[-0.366, -0.042, -16.249], [-4.05, -1.894, -16.062], [-8.173, -3.585, -15.976], [-9.154, -6.494, -15.564], [-5.265, -4.712, -15.37], [-1.175, -2.959, -15.205], [-5.434, 1.514, -14.135], [-9.668, -0.532, -14.3], [-6.498, -1.508, -14.137], [-5.865, -7.8, -13.713], [-2.549, -0.036, -13.968], [-10.887, -3.908, -13.936], [-7.424, -4.948, -12.845], [-3.525, -3.736, -12.857], [-9.755, -6.715, -12.837], [-0.294, -0.655, -12.247], [-3.678, -6.866, -12.07], [-7.741, 1.95, -12.061], [-4.066, -1.123, -11.827], [-9.562, -2.826, -11.689], [-7.838, -1.194, -11.614], [-5.9, -2.654, -11.584], [-3.979, 2.863, -11.238], [-2.007, -4.057, -10.007], [-3.834, -5.637, -9.915], [-7.814, -5.603, -9.876], [0.015, 0.03, -9.928], [-5.806, -9.608, -9.931], [-5.828, -4.228, -9.753], [-9.754, -4.171, -9.728], [-5.943, 1.421, -9.755], [-3.92, 0.057, -9.764], [-7.904, 0.053, -9.612], [-1.972, -2.773, -7.941], [-7.861, 4.18, -7.931], [-3.921, -6.957, -7.869], [-5.85, -2.77, -7.823], [-5.874, -8.362, -7.875], [-7.809, -6.935, -7.844], [-9.804, -2.791, -7.792], [-5.893, 2.811, -7.824], [-3.909, -1.367, -7.835], [-7.842, -1.426, -7.749], [-3.914, 0.014, -5.874], [-7.836, -5.539, -5.884], [-0.017, -0.018, -5.913], [-3.907, -5.549, -5.906], [-7.837, 0.026, -5.853], [-5.869, -4.166, -5.872], [-5.872, 1.403, -5.877], [-1.963, -4.134, -5.926], [-1.953, 1.394, -5.879], [-9.814, -4.182, -5.855], [-5.881, -8.317, -3.921], [-5.881, -2.772, -3.921], [-9.802, -2.772, -3.921], [-1.96, -2.772, -3.921], [-5.881, 2.772, -3.921], [-3.921, -1.386, -3.921], [-7.841, -6.931, -3.921], [-7.841, 4.158, -3.921], [-3.921, -6.931, -3.921], [-7.841, -1.386, -3.921], [-3.921, -5.545, -1.96], [-3.921, 0.0, -1.96], [-7.841, 0.0, -1.96], [-11.762, -5.545, -1.96], [-7.841, -5.545, -1.96], [-1.96, 1.386, -1.96], [-5.881, -4.158, -1.96], [-9.802, -4.158, -1.96], [-1.96, -4.158, -1.96], [-5.881, 1.386, -1.96], [-1.96, -2.772, 0.0], [-5.881, -8.317, 0.0], [-5.881, 2.772, 0.0], [-9.802, -2.772, 0.0], [-5.881, -2.772, 0.0], [-3.921, -6.931, 0.0], [-3.921, -1.386, 0.0], [-7.841, -1.386, 0.0], [-7.841, 4.158, 0.0], [-7.841, -6.931, 0.0], [-11.762, -5.545, 1.96], [-3.921, -5.545, 1.96], [-7.841, -5.545, 1.96], [-7.841, 0.0, 1.96], [-3.921, 0.0, 1.96], [-1.96, -4.158, 1.96], [-1.96, 1.386, 1.96], [-5.881, 1.386, 1.96], [-9.802, -4.158, 1.96], [-5.881, -4.158, 1.96], [-9.802, -2.772, 3.921], [-1.96, -2.772, 3.921], [-5.881, -2.772, 3.921], [-5.881, 2.772, 3.921], [-5.881, -8.317, 3.921], [-7.841, 4.158, 3.921], [-3.921, -6.931, 3.921], [-7.841, -6.931, 3.921], [-7.841, -1.386, 3.921], [-3.921, -1.386, 3.921], [-7.847, -0.005, 5.898], [-0.004, -0.006, 5.882], [-3.925, -0.008, 5.896], [-7.848, -5.542, 5.872], [-3.93, -5.546, 5.883], [-9.808, -4.158, 5.875], [-1.968, -4.163, 5.887], [-5.888, -4.156, 5.884], [-5.885, 1.383, 5.894], [-1.967, 1.379, 5.876], [-7.857, -6.938, 7.824], [-7.851, 4.123, 7.829], [-9.808, -2.767, 7.828], [-5.894, -2.764, 7.841], [-3.929, -1.394, 7.869], [-3.932, -6.929, 7.849], [-7.847, -1.373, 7.882], [-5.893, -8.317, 7.828], [-1.977, -2.793, 7.864], [-5.882, 2.745, 7.878], [-7.83, -5.501, 9.737], [-7.867, 5.546, 9.75], [-9.827, -4.158, 9.778], [-2.004, 1.356, 9.764], [-5.882, -4.115, 9.813], [-3.957, -5.532, 9.807], [-1.954, -4.19, 9.833], [-7.841, -0.028, 9.89], [-3.939, -0.044, 9.864], [-5.882, 1.364, 9.863], [-7.862, -6.91, 11.666], [-9.797, -2.672, 11.658], [-7.805, 4.149, 11.688], [-5.904, -8.364, 11.72], [-5.966, -2.754, 11.793], [-3.984, -6.91, 11.778], [-3.945, -1.435, 11.853], [-5.827, 2.725, 11.852], [-1.996, -2.845, 11.837], [-7.866, -1.257, 11.947], [-9.769, -3.988, 13.619], [-1.891, 1.182, 13.617], [-7.899, -5.536, 13.644], [-7.695, 5.474, 13.749], [-2.14, -4.427, 13.732], [-6.049, -4.034, 13.833], [-4.156, -5.675, 13.89], [-3.628, -0.494, 14.062], [-7.578, 2.48, 14.144], [-4.056, 2.702, 14.466], [-5.812, 0.255, 14.72], [-8.36, -1.09, 14.874], [-4.074, -8.296, 15.307], [-4.81, -2.445, 16.021], [-1.382, -0.577, 16.192], [-8.632, -4.592, 16.231], [-5.749, -5.88, 16.666], [-1.696, -3.808, 16.681], [-5.95, 3.522, 16.899], [-6.364, 0.314, 17.544], [-6.495, -8.966, 17.595], [-10.195, -1.583, 17.611], [-7.289, -2.576, 18.194], [-11.269, -4.456, 18.208], [-3.53, -0.786, 18.403], [-7.994, -6.018, 19.079], [-8.059, 3.316, 19.133], [-4.076, -4.22, 18.813], [-4.819, -7.254, 19.79], [-4.928, 2.033, 19.848], [-8.784, 0.194, 19.783], [-5.537, -1.52, 20.679], [-9.344, -3.372, 20.609], [-1.561, 0.334, 20.636], [-2.478, -2.78, 21.358], [-6.226, -4.595, 21.355], [-10.227, -6.433, 21.478], [-2.951, -6.129, 22.14], [-6.906, -7.994, 22.125], [-6.94, 1.296, 22.187], [-7.91, -1.595, 22.817], [-3.998, -8.985, 22.759], [-4.0, 0.265, 22.783], [-8.437, -4.909, 23.705], [-0.771, -1.263, 23.719], [-4.548, -3.102, 23.655], [-5.432, -6.213, 24.214], [-5.371, 3.036, 24.382], [-1.468, -4.341, 24.33], [-5.986, -0.487, 25.127], [-9.993, -2.391, 25.094], [-2.107, 1.322, 25.148], [-3.05, -1.682, 26.248], [-6.733, -3.509, 26.08], [-10.73, -5.412, 25.894]]}}], "notes_on_the_results": {"notes": ["the chemical potentials given are in the middle of the range that the two crystals allow; the search could add or remove atoms at those, as if from a reservoir, and the interface energy includes what that gained; had the two crystals been their only source, with pure elements left over, the same cells would give about 0.7 J/m², or less if those elements reacted in turn", "in its cell the two crystals have mixed, so the interface isn't abrupt: the barrier there is that of the mixed layer found, and not of the contact's own crystal and face, and the interface energy includes the heat of that reaction, as far as this thin cell and short search let it go"]}, "run_times": ["structure search with the learned potential PET-MAD (198 atoms): 746 s on 16 vCPUs (AMD EPYC).", "r²SCAN relaxation in our DFT code (198 atoms): 163 s on 60 vCPUs (AMD EPYC).", "r²SCAN single point in our DFT code (198 atoms): 260 s on 60 vCPUs (AMD EPYC)."]}